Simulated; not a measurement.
{"formula": "BAs", "space_group": "F-43m", "property": "point defect", "of": {"defect": "As vacancy"}, "method": {"name": "HSE06 supercell at one k-point, with the atoms relaxed from where r²SCAN left them after a search in PBEsol, and corrected for its size, with r²SCAN's changes of energy in a larger supercell of 128 atoms", "program": "VASP 6.6.1, with our DFT code for the band gap and the permittivities, our DFT code for the step to the valence-band top, and pydefect 0.10.1 for the correction", "known_error": "Seven anion vacancies' levels were 0.5 eV from measured ones on average; those tests had no larger supercell and no relaxation in the hybrid. Any check of this hybrid's levels against measurement, here or in the notes, used r²SCAN's step from the supercell's highest filled level to the valence-band top. None was repeated with the hybrid's own step, which is used here. That step is calculated in our DFT code, and is taken to be the same in VASP."}, "notes": ["The remaining notes are on the crystal's structure and ground state.", "The gap in r²SCAN is typically 20 to 30% too narrow, by our tests."], "caution": "Some of these results are doubtful; see the notes after them.", "values": {"host_band_gap_eV": 1.83, "stable_charges": [0, -1, -2, -3], "transition_levels": [{"charges": "0/-1", "above_valence_band_eV": 0.64, "below_conduction_band_eV": 1.19}, {"charges": "-1/-2", "above_valence_band_eV": 1.07, "below_conduction_band_eV": 0.76}, {"charges": "-2/-3", "above_valence_band_eV": 1.76, "below_conduction_band_eV": 0.07}]}, "structure": {"cell": {"a": 4.784}, "sites": [["B", "4a", 0, 0, 0], ["As", "4c", 0.25, 0.25, 0.25]], "relaxed_in": "r²SCAN", "starting_structure": "a measured one from the Crystallography Open Database"}, "ground_state": {"method": "r²SCAN", "program": "our DFT code", "energy_above_hull_meV_per_atom": 19, "magnetic_order": "none"}, "notes_on_the_results": {"notes": ["Charges from +3 to −3 were calculated, in a supercell of 54 atoms whose images lie 10.1 Å apart. There, at one mean-value k-point, away from Γ, VASP relaxed 21 defect structures with PBEsol, and then, with r²SCAN, the best at each charge that the defect held. A relaxation stops, often at its first step in the second functional, once it is predicted to gain under 4 meV more in the first or 8 meV in the second, and that gain is counted. One that runs out of steps may have up to 50 meV left. The size correction (after Kumagai and Oba) uses a static permittivity of 9.4.", "VASP then relaxed the perfect cell and five of the defect's structures in HSE06, on the same lattice. The perfect cell's atoms hardly moved. The valence-band top is the perfect cell's highest level, moved by HSE06's own step from its k-point to the true top, and the gap of 1.8 eV is HSE06's by our DFT code. The step from the perfect cell's highest filled level to the valence-band top is 0.38 eV, by two HSE06 runs in our DFT code on r²SCAN's structures: the perfect supercell at its one k-point, and the crystal's own cell on a k-mesh. Having only one k-point shifts that level, usually downwards through the exact exchange, and counting the step from it cancels that error.", "With r²SCAN, VASP also relaxed the states that are stable or nearly so in a larger supercell, of 128 atoms whose images lie 13.5 Å apart, and corrected them likewise. That changed their energies by −0.25 eV at 0, +0.23 eV at −1, +0.31 eV at −2 and +0.40 eV at −3. HSE06 wasn't run in that cell, and its energies at those charges are given the same changes.", "As the Fermi level rises through the gap, the defect's charge goes from 0 to −1, then −2, then −3. (0/−1) lies 0.64 eV above the valence-band top and 1.19 eV below the conduction-band bottom. (−1/−2) lies 1.07 eV above the valence-band top and 0.76 eV below the conduction-band bottom. (−2/−3) lies 1.76 eV above the valence-band top and 0.07 eV below the conduction-band bottom. No positive state was found to be stable in the gap.", "Counting from the valence-band top, the study from r²SCAN's energies, in the same gap, has (0/−1) shallow, about 0.074 eV from the valence-band top by a hydrogen-like model; (−1/−2) at 1.15 eV; (−2/−3) at 1.80 eV. Not all of that study's levels are settled.", "At a charge of 0, with one unpaired electron and 62% of the atoms' spin on two As, one B atom nearby moves 2.5 Å, into the empty site, and then has 3 B at 1.77 Å. At a charge of −1, one B atom nearby moves 2.5 Å, into the empty site, and then has 3 B at 1.75 to 1.78 Å. At a charge of −2, with one unpaired electron and 47% of the atoms' spin on two As, one B atom nearby moves 2.5 Å, into the empty site, and then has 3 B at 1.76 Å. At a charge of −3, one B atom nearby moves 2.5 Å, into the empty site, and then has 3 B at 1.75 Å.", "The defect's own relaxation in HSE06 gained 0.00 eV at +1, 0.05 eV at 0, 0.01 eV at −1, 0.00 eV at −2 and 0.01 eV at −3.", "No figures are given for its capture of a hole at a charge of −2, since the larger supercell changed the energies of the two charges, but the atoms' relaxation between them was calculated only in the smaller one.", "That near the conduction-band bottom, and at so high a charge, (−2/−3) may not lie in the gap at all, given the error of the correction for the cell's size.", "At a charge of 0, −1, −2 and −3 it has in effect become B on As's site beside a vacancy of B. No barrier to that change was calculated, so a plain vacancy may persist, with other levels. Only the nearest neighbours are listed, so longer bonds may be left out."]}, "run_times": {"this_property": ["Our DFT code, r²SCAN single point (2 atoms, 7×7×7 k-mesh): 3 s on 4 vCPUs (AMD EPYC).", "Our DFT code, HSE06 single point with band energies (2 atoms, 8×8×8 k-mesh, bands at 2 k-points): 8 s on 16 vCPUs (AMD EPYC).", "Our DFT code, r²SCAN single point with band energies (2 atoms, 9×9×9 k-mesh, bands at 4 k-points): 4 s on 4 vCPUs (AMD EPYC).", "Our DFT code, r²SCAN DFPT Γ-point phonons, permittivity and Born charges with their ground state (2 atoms, 7×7×7 k-mesh, 7×7×7 k-mesh for the density and further k-points of its own for the field's response): 9 s on 4 vCPUs (AMD EPYC).", "pydefect, finite-size charge corrections, 31 runs: 2 to 4 s each on 4 vCPUs, summing to 65 s.", "Our DFT code, HSE06 single point of the perfect supercell for the step to the valence-band top (54 atoms, 1 k-point): 2.2 min on 16 vCPUs (Intel Xeon).", "Our DFT code, HSE06 single point with band edges for the step to the valence-band top (2 atoms, 891 k-points): 61 s on 16 vCPUs (Intel Xeon).", "Its runs, timed or not, include those on the perfect crystal, and the semilocal search for the defect's structures."]}}